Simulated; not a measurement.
{"formula": "Mg4Au2In", "space_group": "R-3m", "property": "electric field gradients and quadrupole couplings", "method": {"name": "r²SCAN", "program": "dft", "known_error": "These runs use's own PAW data, which differ from the ground state's."}, "notes": ["The gradients are for atoms at rest. Vzz is the tensor's principal value of largest size. A coupling is the size of eQVzz/h, for the isotope's tabulated quadrupole moment Q (Stone, IAEA, INDC(NDS)-0833, 2021). A site's number counts its element's sites in the structure's order.", "Spin–orbit coupling is left out, which can move the gradients at and beside Au and In. In our tests it moved some heavy elements' by next to nothing, and Bi's in Bi₂Se₃ by over half."], "caution": "Some of these results are doubtful; see the notes after them.", "structure": {"cell": {"a": 4.657, "c": 22.622}, "sites": [["Mg", "6c", 0, 0, 0.1317], ["Mg", "6c", 0, 0, 0.3888], ["Au", "6c", 0, 0, 0.2513], ["In", "3a", 0, 0, 0]], "relaxed_in": "r²SCAN", "starting_structure": "a calculated one from the Alexandria database"}, "values": {"sites": {"Mg1": {"Vzz_1e21_V_per_m2": -0.99, "asymmetry": 0.0, "isotope": "25Mg", "quadrupole_coupling_size_MHz": 4.79, "highest_NQR_line_MHz": 1.44}, "Mg2": {"Vzz_1e21_V_per_m2": 1.47, "asymmetry": 0.0, "isotope": "25Mg", "quadrupole_coupling_size_MHz": 7.05, "highest_NQR_line_MHz": 2.12}, "Au": {"Vzz_1e21_V_per_m2": 1.48, "asymmetry": 0.0, "Vzz_axis": "along c (towards a neighbouring Mg)", "isotope": "197Au", "quadrupole_coupling_size_MHz": 19.6, "highest_NQR_line_MHz": 9.78}, "In": {"Vzz_1e21_V_per_m2": 0.44, "asymmetry": 0.0, "isotope": "115In", "quadrupole_coupling_size_MHz": 8.24, "highest_NQR_line_MHz": 1.37}}}, "ground_state": {"method": "r²SCAN", "program": "dft", "energy_above_hull_meV_per_atom": 34, "magnetic_order": "none"}, "notes_on_the_results": {"notes": ["At Au, a coarser mesh of k-points changes the gradient by 11%.", "By Löwdin's projections in the DFT code, Au's d orbitals hold 9.80 electrons, and dxy + dx²−y² − (dxz + dyz)/2 − dz² is −0.01, with z along the axis of Vzz. These counts move charge from anions to cations, so they compare only between sites with like neighbours, and to about 0.03 electron. A positive imbalance makes Vzz more positive, but uneven p orbitals, which aren't counted, often outweigh it.", "The gradient at Au is less sure than the known error says. Those of linear gold(I) were 11 to 38% too small, and those of square-planar gold(III) up to 1.9 mm/s off, most of all where the measured one is near zero.", "At Mg1, Mg2 and In, a coarser mesh of k-points may change the gradient by up to a quarter, or by 0.04 × 10²¹ V/m² where it is small."]}, "run_times": {"this_property": ["r²SCAN single point with electric field gradients (7 atoms, 2,916 k-points): 81 s on 4 vCPUs (Intel Xeon).", "r²SCAN single point with electric field gradients on a coarser k-mesh as a check (7 atoms, 1,372 k-points): 32 s on 4 vCPUs (Intel Xeon).", "r²SCAN single point (7 atoms, 784 k-points): 16 s on 4 vCPUs (AMD EPYC).", "Together these used 8.6 vCPU-minutes."]}}